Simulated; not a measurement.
{"formula": "ZrTi2Co2", "space_group": "Cmc2_1", "property": "Bader charges", "method": {"name": "r²SCAN, with Bader's analysis of the density", "program": "our DFT code", "known_error": "In our tests on over 100 crystals, our DFT code's and VASP's mean charges of an element differed by 0.01 e in the median, and by about 0.3 e at most, in perchlorates, where our DFT code's match a calculation with all the electrons."}, "notes": ["Sites are numbered by element in the order of the structure's list, and are given only where an element's atoms differ by 0.05 e or more.", "A Bader charge is not an oxidation state: in a salt it's usually smaller, and in an alloy it also counts how the atoms share the space.", "Our own script averages the atoms' charges, and gives any maximum of the density on a bond between two like atoms of a non-metal or metalloid to those atoms.", "Electrons between the atoms, as in an electride, count as an atom's unless the density has a maximum there.", "The remaining notes are on the crystal's structure and ground state.", "r²SCAN puts the magnetic metals Cr, Fe and Co too low in energy beside many of their compounds, so one that has been made can seem unstable, most of all where that element is among its competing phases."], "structure": {"cell": {"a": 3.258, "b": 11.886, "c": 8.056}, "sites": [["Zr", "4a", 0, 0.0929, 0], ["Ti", "4a", 0, 0.1856, 0.3784], ["Ti", "4a", 0, 0.3889, 0.1574], ["Co", "4a", 0, 0.2552, 0.6763], ["Co", "4a", 0, 0.4556, 0.8322]], "relaxed_in": "r²SCAN", "starting_structure": "a calculated one from the Alexandria database"}, "values": {"mean_charges_e": {"Zr": 1.42, "Ti": 1.14, "Co": -1.85}, "charges_of_unlike_sites_e": {"Co1": -1.9, "Co2": -1.8}, "mean_basin_volumes_Å3": {"Zr": 15.4, "Ti": 11.2, "Co": 20.1}}, "ground_state": {"method": "r²SCAN", "program": "our DFT code", "energy_above_hull_meV_per_atom": 180, "magnetic_order": "none"}, "run_times": {"this_property": ["Our DFT code, r²SCAN single point with Bader charges (10 atoms, 600 k-points): 1.8 min on 4 vCPUs (Intel Xeon)."]}}